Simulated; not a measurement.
{"formula": "Sc10C3Sb4", "space_group": "I4/mmm", "property": "plasma frequency and Fermi velocity", "method": {"name": "r²SCAN", "program": "The DFT code and BoltzTraP2 26.3.1", "known_error": "In our tests on 28 metals, its plasma frequencies missed the measured ones by 13% in the median and were mostly too high, most of all in the magnets Fe and FeSn, at 1.7 and 2.6 times the measured."}, "notes": ["BoltzTraP2 interpolated the bands from 456 irreducible k-points. The sums over the Fermi surface are at 300 K, without spin–orbit coupling. The plasma frequency is Drude's, unscreened. All electrons are taken to have one mean free path λ, which isn't calculated. Correlations that make electrons heavier are left out."], "values": {"plasma_frequency_eV": 2.99, "rms_fermi_velocity_1e5_m_per_s": 3.02, "resistivity_times_mean_free_path_1e-16_ohm_m2": 18.2, "lowest_plasma_frequency_eV": 1.84, "highest_plasma_frequency_eV": 3.42, "resistivity_times_mean_free_path_along_best_axis_1e-16_ohm_m2": 13.9, "resistivity_times_mean_free_path_along_worst_axis_1e-16_ohm_m2": 47.7}, "structure": {"cell": {"a": 4.488, "c": 32.809}, "sites": [["Sc", "4c", 0, 0.5, 0], ["Sc", "4e", 0, 0, 0.0689], ["Sc", "4e", 0, 0, 0.2068], ["Sc", "8g", 0, 0.5, 0.1371], ["C", "2a", 0, 0, 0], ["C", "4e", 0, 0, 0.1384], ["Sb", "4e", 0, 0, 0.298], ["Sb", "4e", 0, 0, 0.4314]], "relaxed_in": "r²SCAN", "starting_structure": "a calculated one from the Alexandria database"}, "ground_state": {"method": "r²SCAN", "program": "dft", "energy_above_hull_meV_per_atom": 0, "magnetic_order": "none"}, "notes_on_the_results": {"notes": ["The plasma frequency is 3.42 eV in the ab plane and 1.84 along c, with a root mean square of 2.99. On their own k-mesh, these sums have 0.73 states per eV and atom at the Fermi level.", "The resistivity times λ is 13.9 × 10⁻¹⁶ Ω m² in the ab plane and 47.7 along c, with a harmonic mean of 18.2."]}, "run_times": {"this_property": ["r²SCAN single point with band energies, 7 runs (17 atoms, 144 k-points): from 6 s (bands at 35 k-points) to 64 s (bands at 456 k-points) on 16 vCPUs (AMD EPYC), summing to 4.7 min.", "BoltzTraP2, band interpolation and Boltzmann transport, 4 runs (17 atoms, 12 bands): from 2 s (35 irreducible k-points) to 4 s (456 irreducible k-points) on 4 vCPUs (Intel Xeon), summing to 12 s.", "Together these used 75 vCPU-minutes."]}}